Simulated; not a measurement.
{"formula": "Li2AgTcCl8", "space_group": "C2/m", "property": "orbital make-up of the electronic states", "method": {"name": "r²SCAN, with Löwdin's projections of the states", "program": "our DFT code", "known_error": "In our tests on 61 crystals, our DFT code and VASP agreed within 0.05 eV on a centre and 1 point on a share nine times in ten, but another choice of orbitals often changes a share by 10 to 60% of itself, and typically moves a centre by 0.1 eV, or by 0.3 for an early metal's d and 0.7 for a metal's p."}, "notes": ["Our DFT code projects the states on free atoms' orbitals, made orthogonal by Löwdin's method, and our own script averages over energy, so counts and shares are approximate.", "A shell's centre is the mean energy of the middle 80% of its filled states, over all its element's atoms, and its marks are the means around their 10% and 90% points. Its count includes its share of the bonds, so a formally empty shell has one too.", "Energies are from the valence-band top, and states are counted down to −12 eV, or −17 for Cl 3p. A shell may have gaps between its marks, so its centre is a mean and needn't be a level. Weight in a distant band can pull a mark far out, and the centre too.", "The shares of the highest filled and the lowest empty state are means over any states that are degenerate with them. Those within 0.3 eV can differ, since a flatter band nearby can outweigh that state.", "The rest of the states lies in shells that aren't named, such as most elements' outer s, or in no orbital, as between the atoms. Most metals' empty p shells aren't projected on, so their neighbours' counts and shares take in part of that weight.", "The remaining notes are on the crystal's structure and ground state.", "r²SCAN can choose the wrong magnetic order, or give one to a crystal that really has none."], "caution": "The crystal's structure or ground state is in some doubt; see the notes after the results.", "structure": {"cell": {"a": 9.332, "b": 7.897, "c": 7.707, "beta": 95.07}, "sites": [["Li", "4i", 0.4577, 0, 0.7514], ["Ag", "2a", 0, 0, 0], ["Tc", "2c", 0, 0, 0.5], ["Cl", "4g", 0, 0.3047, 0], ["Cl", "4h", 0, 0.2999, 0.5], ["Cl", "4i", 0.1654, 0, 0.288], ["Cl", "4i", 0.1893, 0, 0.7233]], "relaxed_in": "r²SCAN", "starting_structure": "a calculated one from the Alexandria database"}, "values": {"filled_shells": {"Ag 4d": {"electrons_per_atom": 9.5, "centre_eV": -3.14, "lower_mark_eV": -4.6, "upper_mark_eV": -1.1}, "Tc 4d": {"electrons_per_atom": 5.1, "centre_eV": -3.29, "lower_mark_eV": -4.9, "upper_mark_eV": -0.6}, "Cl 3p": {"electrons_per_atom": 5.5, "centre_eV": -2.48, "lower_mark_eV": -4.6, "upper_mark_eV": -1.0}}, "shares_within_0.3_eV_of_the_valence_band_top_percent": {"Cl 3p": 65, "Ag 4d": 28, "Tc 4d": 3, "the rest": 3}, "shares_within_0.3_eV_of_the_conduction_band_bottom_percent": {"Cl 3p": 59, "Ag 4d": 30, "Tc 4d": 6, "the rest": 4}, "shares_of_the_highest_filled_state_percent": {"Cl 3p": 70, "Ag 4d": 27, "the rest": 3}, "shares_of_the_lowest_empty_state_percent": {"Cl 3p": 62, "Ag 4d": 35, "the rest": 3}}, "ground_state": {"method": "r²SCAN", "program": "our DFT code", "energy_above_hull_meV_per_atom": 41, "magnetic_order": "antiferromagnetic"}, "notes_on_the_results": {"notes": ["The remaining notes are on the crystal's structure and ground state.", "Without a U, the gap in r²SCAN of a compound with moments on an open d shell can be several times too narrow."]}, "run_times": {"this_property": ["Our DFT code, r²SCAN single point with density of states (24 atoms, 60 k-points, 360-point k-mesh for the density of states, spin-polarised): 1.8 min on 16 vCPUs (Intel Xeon)."]}}